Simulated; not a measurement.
{"material": "amorphous La₅₂Nb₄₈ oxide", "nominal_atomic_percent": {"La": 17.45, "Nb": 16.11, "O": 66.44}, "how_its_cells_were_made": "The learned potential PET-MAD-S 1.6 cooled 6 melts of about 101 atoms (starting temperature 3600 to 4400 K) at 80 to 96 K/ps, with its pressure corrected to DFT's, to 45% of their starting temperature, and then to 300 K in a few ps. VASP, in r²SCAN+rVV10 without spin, then relaxed each glass's atoms and volume at 0 K. Springs kept the hot anions from pairing. So fast a quench leaves more disorder than a real glass has, and the composition may really crystallise or unmix.", "cell": "Number 3 of 6. One cell's values scatter about the glass's.", "atoms_in_the_cell": {"La": 18, "Nb": 16, "O": 67}, "structure": {"method": "A learned potential's quench, last relaxed in r²SCAN+rVV10 by our DFT code.", "cubic_cell_side_angstrom": 11.477, "positions_angstrom": {"La": [[7.05, 9.7, 11.24], [10.76, 8.39, 0.46], [10.8, 8.17, 4.34], [4.82, 4.23, 11.16], [4.79, 4.39, 3.6], [2.19, 10.27, 2.31], [3.69, 7.76, 5.15], [2.61, 1.67, 9.2], [0.91, 4.61, 10.32], [11.44, 3.13, 6.83], [10.68, 4.12, 2.21], [9.54, 11.06, 6.65], [10.12, 1.64, 10.31], [8.57, 5.2, 10.17], [8.21, 5.68, 5.73], [2.96, 7.81, 10.28], [6.98, 9.81, 3.52], [5.22, 1.31, 5.73]], "Nb": [[0.2, 6.94, 7.47], [6.75, 8.72, 6.86], [6.5, 1.01, 9.41], [1.85, 6.29, 1.75], [4.67, 7.56, 1.61], [1.47, 10.55, 5.72], [4.29, 10.22, 7.96], [0.79, 10.18, 9.44], [10.08, 11.27, 2.28], [9.21, 8.28, 8.74], [7.55, 6.38, 2.41], [2.88, 5.15, 7.25], [8.17, 2.73, 7.44], [5.16, 1.06, 2.21], [8.5, 2.17, 3.92], [1.68, 1.8, 4.1]], "O": [[1.45, 4.5, 1.49], [9.2, 3.93, 4.07], [8.82, 5.65, 1.3], [6.55, 5.43, 10.42], [4.93, 8.54, 0.02], [1.21, 9.42, 11.17], [9.58, 1.93, 2.33], [10.36, 3.78, 11.31], [5.36, 0.04, 3.84], [5.12, 2.07, 9.99], [0.69, 0.88, 2.8], [8.67, 7.9, 10.57], [4.13, 5.41, 5.86], [1.17, 8.14, 8.65], [10.38, 6.6, 8.97], [10.39, 0.07, 0.55], [0.84, 5.14, 7.92], [6.33, 11.37, 1.38], [1.92, 6.74, 6.44], [2.73, 3.39, 10.54], [0.72, 10.78, 7.55], [0.95, 6.75, 11.46], [5.61, 10.8, 9.47], [1.64, 8.95, 4.53], [7.84, 0.42, 10.53], [5.17, 8.49, 8.12], [0.78, 0.39, 10.11], [0.74, 3.38, 4.28], [5.65, 5.86, 1.79], [8.09, 9.44, 5.65], [0.17, 6.77, 2.54], [10.66, 6.38, 5.9], [7.76, 2.85, 9.32], [8.0, 9.7, 8.34], [6.79, 8.07, 1.77], [8.75, 0.11, 3.84], [2.72, 8.18, 1.47], [3.53, 6.15, 0.44], [7.91, 7.21, 7.69], [5.66, 10.31, 6.39], [2.98, 9.61, 6.65], [8.8, 9.92, 1.78], [3.43, 5.72, 8.91], [11.3, 9.74, 2.41], [10.42, 8.57, 7.22], [10.43, 9.66, 9.68], [6.88, 3.49, 6.31], [0.98, 1.18, 5.78], [2.89, 10.2, 9.27], [0.43, 2.72, 9.01], [5.17, 2.9, 1.67], [3.28, 6.26, 3.13], [9.27, 4.27, 7.45], [2.63, 3.31, 7.2], [6.94, 5.27, 3.82], [4.66, 8.7, 3.14], [6.18, 7.57, 5.54], [6.66, 2.26, 3.73], [8.61, 7.31, 3.69], [2.64, 11.4, 4.48], [3.56, 2.37, 4.05], [9.07, 1.87, 5.73], [4.06, 0.62, 7.58], [6.96, 1.03, 7.53], [3.56, 0.5, 1.56], [9.72, 1.49, 8.0], [11.13, 10.4, 5.11]]}}, "density": {"method": "The volume that VASP's r²SCAN+rVV10 gave after the learned potential's quench.", "known_error": "It was 4% from the measured density (root mean square) in 45 oxide glasses and dense films.", "g_per_cm3": 5.56}, "thermal_conductivity": {"method": "Calculated by the harmonic theory of Allen and Feldman, in r²SCAN+rVV10 without spin, by our plane-wave PAW DFT code. That relaxed the cell's atoms again at its volume, to 0.003 eV/Å, and found its force constants by perturbation theory, at 500 eV and Γ. They were interpolated to 4×4×4 wavevectors, with the long-ranged forces of the Born charges. A mode's diffusivity sums its couplings to the others by the heat flux, and we gave that sum's delta function a Gaussian's standard deviation of 0.97 meV, which is four spacings of the lower half of the modes. The modes have Bose–Einstein statistics, and the structure is frozen at every temperature. Anharmonicity, the long free paths of sound waves, any electrons' heat and a film's interfaces are left out.", "known_error": "It usually reads low, and it failed its check on films. For about 55 bulk oxide glasses at room temperature, it gave a median 0.8 of the measured value, and 0.65 to 1.1 for eight in ten. About a quarter of those were measured as diffusivities, which we multiplied by our own heat capacities. For 19 oxide and nitride films the median was 0.8 too, but that range was 0.5 to 1.6, and it predicted the changes between one laboratory's films no better than assuming none. In–Zn and In–Ga–Zn oxides read 0.45 to 0.75, and no oxide of Hf or Zr could be checked. Other temperatures are nearly unchecked, and the cold values can be much lower still, as Si₃N₄'s was at 100 K.", "at_300_k_w_per_m_k": 0.681, "along_x_y_and_z_at_300_k_w_per_m_k": [0.745, 0.65, 0.649], "by_temperature_w_per_m_k": {"100 K": 0.367, "150 K": 0.486, "200 K": 0.573, "250 K": 0.636, "300 K": 0.681, "400 K": 0.738, "500 K": 0.77, "600 K": 0.789}}, "dielectric_response": {"method": "Perturbation theory in r²SCAN+rVV10 by our DFT code, on a shifted 2×2×2 mesh, with the ions' part from the harmonic modes at Γ. One soft mode can dominate that part in a cell.", "known_error": "These weren't themselves checked against measurements. In 356 oxide cells both constants were a median 2% above those of a method in VASP, whose static constant erred by about 25% against measured oxides. That one was 1.6 to 1.8 times too high for five of nine films with much La or Zr, and only 0.4 to 0.6 of the four highest measured constants, those of Nb₂O₅, SrTa₂O₆, LaLuO₃ and a bismuth borate.", "electronic_dielectric_constant": 4.31, "static_dielectric_constant": 22.9, "mean_born_charges_e": {"La": 4.33, "Nb": 5.43, "O": -2.46}}, "run_times": ["r²SCAN+rVV10 relaxation, perturbation theory with a field and Allen–Feldman sums in our DFT code (101 atoms): 705 s on 16 vCPUs (AMD EPYC)."]}